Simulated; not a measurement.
{"formula": "C2H4N12", "space_group": "P2_1/c", "property": "spin–orbit splittings at the band edges", "method": {"name": "r²SCAN with spin–orbit coupling", "program": "dft", "known_error": "In our tests on 11 semiconductors with no atom heavier than tellurium, r²SCAN's split-off energies were typically 5% under the measured ones (in Carrier and Wei, arXiv:cond-mat/0403409), while its gaps are usually too narrow, and its spin splittings have had only one test against measurement (Sakano et al., arXiv:1205.3005)."}, "notes": ["The bands, and so the gap, were made self-consistent with spin–orbit coupling, with no atom moved.", "The crystal has an inversion, which with time reversal keeps every level twofold, so no band's spins are split.", "Coordinates of k are in the reciprocal axes of the conventional cell.", "The remaining notes are on the crystal's structure and ground state.", "In a crystal of molecules, the gap in r²SCAN+rVV10 was typically 35 to 45% narrower than by G₀W₀ in our tests."], "structure": {"cell": {"a": 6.352, "b": 5.583, "c": 12.407, "beta": 121.6}, "sites": [["C", "4e", 0.1602, 0.2495, 0.0848], ["H", "4e", 0.0687, 0.027, 0.789], ["H", "4e", 0.2731, 0.2488, 0.3519], ["N", "4e", 0.0161, 0.0475, 0.0499], ["N", "4e", 0.1275, 0.1831, 0.7699], ["N", "4e", 0.2088, 0.1282, 0.6893], ["N", "4e", 0.2712, 0.1398, 0.5332], ["N", "4e", 0.3496, 0.5585, 0.2024], ["N", "4e", 0.3847, 0.549, 0.1074]], "relaxed_in": "r²SCAN+rVV10", "starting_structure": "a measured one from the Crystallography Open Database"}, "values": {"r²SCAN_gap_without_the_coupling_eV": 2.11, "r²SCAN_gap_with_the_coupling_eV": 2.11, "valence_top_at": "near k = (0.28, 0.28, −0.22)", "conduction_bottom_at": "zone-boundary point k = (0.5, 0, −1)", "valence_spin_splitting_meV": 0, "valence_spin_splitting_coefficient_α_eV_Å": 0, "conduction_spin_splitting_meV": 0, "conduction_spin_splitting_coefficient_α_eV_Å": 0}, "ground_state": {"method": "r²SCAN+rVV10", "program": "dft", "energy_above_hull_meV_per_atom": 494, "magnetic_order": "none"}, "notes_on_the_results": {"notes": ["Without the coupling, neither edge is a threefold level that lies clear of the other bands, so no split-off energy is given."]}, "run_times": {"this_property": ["r²SCAN single point (36 atoms, 24 k-points): 18 s on 4 vCPUs (Intel Xeon).", "r²SCAN single point (36 atoms, 96 k-points): 7 s on 16 vCPUs (AMD EPYC).", "r²SCAN single point with band energies, 2 runs (36 atoms, 24 k-points): 7 s (bands at 70 k-points) and 7 s (bands at 60 k-points) on 16 vCPUs (AMD EPYC).", "r²SCAN+SOC single point with band energies (36 atoms, 24 k-points, with a search for the band edges over many further k-points): 15 s on 16 vCPUs (AMD EPYC).", "Together these used 11 vCPU-minutes."]}}